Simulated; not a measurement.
{"title": "Diffusion of Ir through Hf, as an interstitial", "series": ["Guests in Hf, between the sites", "Ir in elemental metals, between the sites"], "method": "Plane-wave PAW DFT in our DFT code, in a neutral periodic cell of the ideal crystal, of fixed size, at 0 K, with no zero-point energy or spin–orbit coupling. The learned potential PET-MAD-S 1.6 proposed starting structures, and gives none of the values. r²SCAN relaxed them with quicker settings: a 2×2×2 k-mesh, a smearing of 0.2 eV, coarser grids, larger cores for a host's late metals, and plane waves that fade out around 390 eV. r²SCAN's energies are single points at those structures, on a 5×5×5 mesh (interpolated from a coarser one) with that cutoff at 570 eV and a search for lower electronic and magnetic states, and are extrapolated from a smearing of 0.1 eV to none. PBEsol, RPBE and optB86b-vdW gave single points on the coarse mesh, with spin only where r²SCAN has moments and with those structures stretched to each one's own lattice, and take r²SCAN's correction for the mesh.", "search": "The potential found 3 forms and tried 37 paths between them. r²SCAN then made 23 relaxations, screened the saddles that could matter by single points, and made 32 climbing-image elastic bands, from bent starts. No saddle's vibrations were calculated. The search lets the guest push out a host atom that stays near, but adds no other defect to the ideal crystal. This is diffusion through the perfect lattice, while in a real film grain boundaries are often much faster.", "definitions": "The migration barrier is the highest saddle of the lowest path found on which the guest can travel without end, over the defect's lowest form. The highest saddle over the guest's own element is the solution energy plus the barrier. The guest comes from face-centred cubic Ir. A relaxation volume is by how much the defect would swell the crystal at a fixed shape (which the bulk modulus also assumes), and directions are on the conventional cell's three axes.", "known_errors": "Against measurements, the main method's activation energies, by the lower of both routes, were 24% off on average (0.28 eV, and at worst 56% too low, for Ni in Zr) for 5 fast diffusers in Ti and Zr. Differences between guests in one host were off by 0.26 eV, which is 26% of their mean size, and 6 of the 6 over 0.3 eV had the right sign. That misses our mark for the values. The barrier wasn't checked apart from the other terms. In tests, a final mesh 1.6 times as dense moved 9 barriers by 0.01 eV on average (0.4% of their size, and 0.03 eV at most), and 21 vacancies' formation energies by 0.03 eV on average (1.4% of their size, and 0.13 eV at most). Cells of twice the size moved 14 barriers by 0.09 eV on average (3.0% of their size, and 0.39 eV at most), and 12 vacancies' formation energies by 0.07 eV on average (2.3% of their size, and 0.29 eV at most). VASP in our DFT code's place moved 7 barriers by 0.01 eV on average (0.3% of their size, and 0.02 eV at most), and 4 vacancies' formation energies by 0.01 eV on average (0.3% of their size, and 0.02 eV at most). The search can miss a lower path or form. Of 53 routes that a test searched again, twice as hard and with other potentials, 4 ended with a saddle or a resting form over 0.1 eV lower, and 2 with one that much higher, by up to 23% of the barrier. ", "doubts": ["Some of these results are doubtful; see the notes after them."], "host": {"name": "Hf", "structure": "hexagonal close-packed", "space_group": "P6_3/mmc (194)", "r²SCAN lattice constants, Å": [3.199, 3.199, 5.047], "r²SCAN bulk modulus, GPa": 110, "supercell": "96 sites, at least 12.79 Å from their images"}, "values": {"migration barrier, eV": {"r²SCAN": 0.16, "PBEsol": 0.2, "RPBE": 0.24, "optB86b-vdW": 0.22}, "solution energy, eV": {"r²SCAN": 0.96, "PBEsol": 1.18, "RPBE": 0.97, "optB86b-vdW": 1.1}, "highest saddle over the guest's own element, eV": {"r²SCAN": 1.12, "PBEsol": 1.38, "RPBE": 1.21, "optB86b-vdW": 1.32}, "highest saddle over the guest on a host's site, eV": {"r²SCAN": 1.88, "PBEsol": 2.02, "RPBE": 1.91, "optB86b-vdW": 2.04}, "directions": "That barrier is for travel in all three dimensions.", "agreement": "r²SCAN, PBEsol, RPBE and optB86b-vdW put the migration barrier from 0.16 to 0.24 eV, a spread of 50% of r²SCAN's value."}, "rates": {"about": "Each is log₁₀ of a rate in s⁻¹, as ν exp(−E/kT) with that functional's energy. ν is 0.78 THz, the frequency in a sine-shaped well of the limiting hop's r²SCAN height, length and mass. That leaves out the entropy and the number of equivalent hops, which can add two or more decades, and an error of 0.1 eV is 0.75 decades at 400 °C. Where the barrier is under a few kT, this law doesn't hold.", "one interstitial's passages over the highest saddle": {"100 °C": {"r²SCAN": 9.7, "PBEsol": 9.2, "RPBE": 8.6, "optB86b-vdW": 9.0}, "400 °C": {"r²SCAN": 10.7, "PBEsol": 10.4, "RPBE": 10.1, "optB86b-vdW": 10.3}, "800 °C": {"r²SCAN": 11.1, "PBEsol": 10.9, "RPBE": 10.7, "optB86b-vdW": 10.9}}}, "the lowest form, in r²SCAN": {"form": "The guest lies off the sites, 1.94 Å from the nearest.", "guest's nearest atoms' distances, Å": {"Hf": [2.49, 2.49, 2.54, 2.54, 2.65, 2.66]}, "guest's moment, μB": 0.0, "relaxation volume, Å³": 24.1, "atoms around the guest (x y z from it, Å)": "Hf 0.35 -1.78 1.71; Hf -1.72 -0.57 -1.72; Hf 1.98 -0.50 -1.52; Hf -1.44 1.47 1.50; Hf 1.83 1.35 1.36; Hf 0.25 2.26 -1.37; Hf 0.18 -3.13 -1.12; Hf -2.81 -1.41 1.11"}, "the highest saddle, in r²SCAN": {"on a hop in which": "the guest moves 2.64 Å", "guest's nearest atoms' distances, Å": {"Hf": [2.41, 2.43, 2.59, 2.73, 2.93, 2.97, 3.07]}, "guest's moment, μB": 0.0, "relaxation volume, Å³": 21.2, "atoms around the guest (x y z from it, Å)": "Hf -1.15 2.07 -0.47; Hf 0.85 -2.26 -0.27; Hf 2.46 0.76 -0.27; Hf -0.96 -1.03 2.34; Hf 0.67 1.75 2.25; Hf -0.94 -0.91 -2.67; Hf -2.46 -1.83 -0.21; Hf 2.28 -1.05 2.26; Hf 0.74 1.80 -2.81"}, "path": {"about": "Energies here are r²SCAN's with the quicker settings, over form A, which is the lowest with the final ones. These hops can be repeated without end, and each round advances the guest by 2.52 Å along [0 0 1] on average.", "forms": {"A": {"energy, eV": 0.0, "form": "The guest lies off the sites, 1.94 Å from the nearest."}}, "hops": [{"from": "A", "to": "A", "in which": "the guest moves 2.64 Å", "top, eV": 0.18}]}, "notes_on_the_results": {"doubts": ["The search stopped with hops still untried that might give a lower path."]}, "run_times": ["r²SCAN relaxation of the perfect supercell, in our DFT code (96 atoms): 105 s on 16 vCPUs (AMD EPYC).", "r²SCAN single points at the full cutoff, on the fine mesh with a search for lower electronic states, and on the coarse mesh, in our DFT code, 7 runs (96 to 97 atoms): 66 to 80 s each on one H100.", "single points in PBEsol, RPBE, optB86b-vdW, in our DFT code, 2 runs (96 to 97 atoms): 17 to 65 s each on one H100.", "relaxations of a reference crystal or molecule in each functional, in our DFT code, 4 runs (1 to 2 atoms): 8 to 38 s each on 8 vCPUs (AMD EPYC).", "a search for forms and paths with the learned potential PET-MAD-S 1.6, which only proposes structures (97 atoms): 364 s on 8 vCPUs (Intel Xeon).", "a stretch of the search for the lowest path, which is many r²SCAN relaxations and elastic bands, in our DFT code (97 atoms): 1,977 s on one H100."]}